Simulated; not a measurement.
{"stack_from_the_bottom_up": "Ru(0001) | about 7.5 C atoms per nm² | RuAl(110)", "subject": "The electrical resistance and the adhesion of a join that holds foreign atoms, such as an etch, a precursor or the air leaves, as at the floor of a via in a chip's wiring.", "series": ["Ru(0001) | about 7.5 C atoms per nm² | another conductor (what changes is that conductor, and with it the match of the lattices)", "RuAl(110) | about 7.5 C atoms per nm² | another conductor (what changes is that conductor, and with it the match of the lattices)", "About 7.5 foreign atoms per nm² between Ru(0001) and RuAl(110) (what changes is their element)"], "method": {"structure": "Plane-wave PAW r²SCAN in our DFT code, at 0 K, with a smooth cutoff centred on 450 eV and no spin–orbit coupling. The slab has 162 atoms and 98 Å², with vacuum beyond it and a dipole correction. Its crystals share one plane lattice, at which each bulk was relaxed along the normal. Each lead's outer planes keep that bulk's spacing, and the upper ones move as one block. The rest was relaxed with 8 k-points in the plane and 0.2 eV of Gaussian smearing, without spin.", "search": "The learned potentials PET-MAD-XS and PET-MAD proposed forms, in 1,260 relaxations and short anneals. Those varied each crystal's translation and twin, the foreign atoms' places, those of a compound's unlike atoms, and the number of each lead's atoms at its face (by whole formula units), which come from or go to its bulk. 4 of 4 independent searches ended within 0.01 J/m² of PET-MAD's lowest. r²SCAN relaxed 13 forms, and the lowest that kept both leads' crystals whole is given, whose start PET-MAD had put 0.06 J/m² over its own. The faces, their orientation and the repeat were chosen, and the foreign atoms were kept at the join and from forming a gas's molecules, so their loss wasn't tried.", "resistance": "Landauer transmission at zero bias between two semi-infinite perfect crystals, from plane-wave PAW DFT in our DFT code, in r²SCAN, PBEsol and LAK (the meta-GGA of Lebeda, Aschebrock and Kümmel), all on one structure. The junction's potential comes from a slab of 317 atoms, with about 15 Å or more of each crystal, k-points that span 38 Å or more, a Gaussian smearing of 0.1 eV and no search for lower electronic states. Each crystal's potential comes from a bulk run of its own. The plane waves fade out smoothly around 450 eV in r²SCAN, 390 eV in PBEsol and 570 eV in LAK. The conductance per area, G, is averaged over the electrons' energies at 300 K, with the atoms at rest, and is summed over 58 inequivalent k-points in r²SCAN, on a fixed mesh of 14×8. With G₁ and G₂ the perfect crystals' ballistic conductances, the specific resistance is 1/G − (1/G₁ + 1/G₂)/2, a formula that takes the arriving electrons' directions to be randomised. 1 fΩ m² is 10⁻¹⁵ Ω m².", "adhesion": "The work of separation is the least that was found for a cut at the join, with the foreign atoms free to take any place on either face, so a fast crack may need more. The leads' atoms only relax after each such move, though that can rebuild a face. None comes from or goes to the bulk on parting, so the faces keep any vacancies of the join. The potentials relaxed 1,179 partings, and r²SCAN their best 6. Those came from two independent searches, whose works differed by 0.05 J/m² (1.4%). They tried other places for the foreign atoms only in cuts that ran among them or within about a plane of the nearest, though then from any depth, and only relaxed the other cuts. Each half keeps the stack's plane lattice, and was shaken and relaxed by r²SCAN, with no other search for reconstructions. The energies are single points with 18 k-points and 0.15 eV of smearing, extrapolated to none, each with a search for lower electronic states, which tries other magnetic orders in r²SCAN only. PBEsol and RPBE use r²SCAN's structures, scaled evenly to their own mean volume of the two leads."}, "checks_and_errors": {"resistance": "This method missed its lab check. On sharp joins of 27 pairs of elemental metals, the main method differed from the resistances measured in cold, mostly sputtered multilayers by a factor of 1.8 on average, with 16 too high, and several off by over threefold. A magnet counted by a quarter of the sum of its two spins' resistances. Without the 4 pairs that mix most in those samples the mean factor was 1.6. Where two pairs' measurements differ by over 75%, it ordered them rightly 83% of the time. Through a layer of h-BN it was many orders of magnitude under the one measurement, whose transferred sheet may not have been in clean contact. We found no usable measurement for a conducting liner, a residue or a compound's join. As a second code, SIESTA with TBtrans repeated 88 of our smaller junctions in PBEsol, on the same structures and by the same formula. Of those, 53 had a liner or residue, and 81 were drawn at random. It gave no result on 2 more. It hadn't finished 2 more. Our DFT code's whole resistance differed from SIESTA's by a median 1.9%, and by at most 17%.", "adhesion": "Works of adhesion missed our lab check, on 12 similar pairs, nearly all with Cu. Clean cells at 0 K differed from the measurements, most of which were made hot, by 99% of their size on average (10 too high).", "our_tests_of_these_stacks": "In 12 stacks, longer leads with refined k-points moved the resistance by under 4%, but by 9% through graphene. In eight, denser k-points moved the work by under 1%. The structure is far less sure. Nearly tied forms have differed twofold in resistance. In ten such joins a repeat of 1.6 to 2 times the area, with nearly the same amount, changed the resistance by a median 11% and by up to 33%. It changed the work by a median 11% and by up to 43%, except that the weakest join's doubled. Those changes include any misses of the searches. In 12 drawn at random, a search of twice the effort from another seed ended over 0.01 J/m² lower twice and higher twice, by up to 0.09 J/m² (about 4% of a typical work). ", "limits": "A join with foreign atoms is in the lowest form that was found with the conductors' faces free to rearrange, and not as a process would leave it. Leads of one conductor are aligned or twinned, so their clean join has no ordinary grain boundary and little or no resistance, whereas two conductors' has its own. The repeat is too small for wide islands. Semilocal functionals can make an oxide or a halide conduct too well."}, "layers_in_r²SCAN": {"lower Ru": {"crystal": "hcp", "surface_cells": 15, "principal_strains_in_the_plane_percent": [2.0, 0.9], "strain_along_the_normal_percent": -0.8}, "C": {"atoms": {"C": 7}, "atoms_per_nm2": 7.2, "range_of_their_heights_A": 2.13}, "upper RuAl": {"crystal": "CsCl type", "surface_cells": 8, "principal_strains_in_the_plane_percent": [-0.9, -1.9], "strain_along_the_normal_percent": 1.0, "least_angle_between_its_closest_rows_and_those_of_the_crystal_below_deg": 0}, "atoms_added_to_the_lower_and_the_upper_lead's_perfect_face": [0, 0]}, "resistance": {"by_method": {"r²SCAN": {"specific_resistance_fOhm_m2": 1.72, "conductance_per_fOhm_m2": 0.4176, "perfect_crystal's_ballistic_conductance_per_fOhm_m2": {"lower Ru": 1.66, "upper RuAl": 1.35}, "percent_of_channels_reflected": {"lower Ru": 74.9, "upper RuAl": 69.1}, "percent_that_must_reflect_for_want_of_a_channel_at_the_same_wavevector_of_this_cell": {"lower Ru": 19.0, "upper RuAl": 0.0}, "change_in_the_resistance_on_every_other_k_point_percent": 0.2}, "PBEsol": {"specific_resistance_fOhm_m2": 1.64, "conductance_per_fOhm_m2": 0.4331, "perfect_crystal's_ballistic_conductance_per_fOhm_m2": {"lower Ru": 1.66, "upper RuAl": 1.36}, "percent_of_channels_reflected": {"lower Ru": 73.8, "upper RuAl": 68.2}, "percent_that_must_reflect_for_want_of_a_channel_at_the_same_wavevector_of_this_cell": {"lower Ru": 18.0, "upper RuAl": 0.0}, "change_in_the_resistance_on_every_other_k_point_percent": 0.0}, "LAK": {"specific_resistance_fOhm_m2": 1.82, "conductance_per_fOhm_m2": 0.4007, "perfect_crystal's_ballistic_conductance_per_fOhm_m2": {"lower Ru": 1.67, "upper RuAl": 1.34}, "percent_of_channels_reflected": {"lower Ru": 76.0, "upper RuAl": 70.1}, "percent_that_must_reflect_for_want_of_a_channel_at_the_same_wavevector_of_this_cell": {"lower Ru": 20.0, "upper RuAl": 0.0}, "change_in_the_resistance_on_every_other_k_point_percent": 0.3}}, "range_across_methods_as_percent_of_their_mean": 10.6, "what_it_adds_to_a_via_of_10_by_10_nm_in_r²SCAN_ohm": 17.2}, "adhesion": {"the weakest cut": {"work_of_separation_J_m2": {"r²SCAN": 3.8, "PBEsol": 4.21, "RPBE": 3.14}, "C_atoms_on_each_half": {"lower": 3, "upper": 4}, "outer_layers_of_each_relaxed_half_ending_at_its_face": {"lower": "15 Ru / 15 Ru / 3 C", "upper": "8 Al + 8 Ru / 8 Al + 8 Ru / 4 C"}, "work_functions_of_the_parted_faces_in_r²SCAN_eV": {"lower half": 5.38, "upper half": 5.41}}}, "other_low_forms": [{"r²SCAN_energy_over_the_given_form_J_m2": 0.032, "r²SCAN_specific_resistance_fOhm_m2": 1.95}, {"r²SCAN_energy_over_the_given_form_J_m2": 0.034, "r²SCAN_specific_resistance_fOhm_m2": 2.09}], "with_copper_for_comparison": {"Cu(111) | about 7.5 C atoms per nm² | Cu(111)": {"specific_resistance_fOhm_m2": {"r²SCAN": 0.567, "PBEsol": 0.557, "LAK": 0.581}, "work_of_separation_J_m2": {"r²SCAN": 2.4, "PBEsol": 2.69, "RPBE": 1.56}}}, "bonds_and_charges_in_r²SCAN": {"C": {"its_atoms": {"C": {"atoms": 7, "mean_bader_charge_e": -1.04, "mean_hirshfeld_moment_muB": 0.0}}, "their_neighbours": {"C-C": {"shortest_A": 2.82}, "C-Al": {"shortest_A": 2.04, "within_2.36_A": {"for_each_atom": 0.7, "mean_A": 2.15}}, "C-Ru": {"shortest_A": 1.9, "within_2.65_A": {"for_each_atom": 5.3, "mean_A": 2.03}}}, "the_leads'_atoms_within_its_range_of_heights": {"Ru": {"atoms": 15, "mean_bader_charge_e": 0.12, "mean_hirshfeld_moment_muB": 0.0}}, "the_leads'_atoms_that_it_touches_beyond_that_range": {"Ru": {"atoms": 12, "mean_bader_charge_e": -0.67, "mean_hirshfeld_moment_muB": 0.0}, "Al": {"atoms": 5, "mean_bader_charge_e": 2.17, "mean_hirshfeld_moment_muB": 0.0}}}, "the leads' deeper relaxed planes": {"lower Ru": {"Ru": {"atoms": 25, "mean_bader_charge_e": 0.01, "mean_hirshfeld_moment_muB": 0.0}}, "upper RuAl": {"Ru": {"atoms": 16, "mean_bader_charge_e": -2.27, "mean_hirshfeld_moment_muB": -0.02}, "Al": {"atoms": 16, "mean_bader_charge_e": 2.14, "mean_hirshfeld_moment_muB": 0.0}}}, "net_bader_charge_e_per_nm2": {"C": -7.4}}, "notes": ["From the bottom up, the repeat's layers of atoms around the C are 15 Ru / 15 Ru / 2 C / 15 Ru / 5 C / 8 Al + 8 Ru / 8 Al + 8 Ru, with 2.1, 1.3, 0.9, 1.1, 1.3 and 2.2 Å between their mean heights. The plane there that the fewest bonds between the leads' atoms cross has 44% as many as in the lower crystal, counting a bond as fading from 2.72 to 3.04 Å.", "r²SCAN found moments of up to 0.3 μB in the stack and 0.3 μB in the upper half, counting the slab's far faces. The other methods' single points lost them, so those moments may be an artefact of r²SCAN."], "structure": {"about": "The relaxed slab. Its first 30 atoms and its next 32 are perfect crystal, which the lower and the upper lead continue.", "cell_A": [[7.2308, 0.0, 0.0], [2.4954, 13.5278, 0.0], [0.0, 0.0, 33.0]], "atoms_A": [["Ru", -0.001, 0.002, 8.614], ["Ru", 2.576, 0.903, 8.614], ["Ru", 5.153, 1.805, 8.614], ["Ru", 0.499, 2.707, 8.614], ["Ru", 3.075, 3.609, 8.614], ["Ru", 5.652, 4.511, 8.614], ["Ru", 0.998, 5.413, 8.614], ["Ru", 3.574, 6.315, 8.614], ["Ru", 6.151, 7.216, 8.614], ["Ru", 1.497, 8.118, 8.614], ["Ru", 4.073, 9.02, 8.614], ["Ru", 6.65, 9.922, 8.614], ["Ru", 1.996, 10.824, 8.614], ["Ru", 4.572, 11.726, 8.614], ["Ru", 7.149, 12.628, 8.614], ["Ru", 8.702, 12.324, 6.5], ["Ru", 4.047, 13.226, 6.5], ["Ru", 4.129, 0.6, 6.5], ["Ru", 6.705, 1.501, 6.5], ["Ru", 2.051, 2.403, 6.5], ["Ru", 4.628, 3.305, 6.5], ["Ru", 7.204, 4.207, 6.5], ["Ru", 2.55, 5.109, 6.5], ["Ru", 5.127, 6.011, 6.5], ["Ru", 7.703, 6.913, 6.5], ["Ru", 3.049, 7.814, 6.5], ["Ru", 5.626, 8.716, 6.5], ["Ru", 8.202, 9.618, 6.5], ["Ru", 3.548, 10.52, 6.5], ["Ru", 6.125, 11.422, 6.5], ["Ru", 4.911, 11.152, 23.937], ["Ru", 2.479, 7.77, 23.937], ["Ru", 7.278, 4.388, 23.937], ["Ru", 4.847, 1.006, 23.937], ["Ru", 2.511, 12.843, 23.937], ["Ru", 7.31, 9.461, 23.937], ["Ru", 4.879, 6.079, 23.937], ["Ru", 2.447, 2.697, 23.937], ["Al", 2.495, 10.307, 23.937], ["Al", 7.294, 6.925, 23.937], ["Al", 4.863, 3.543, 23.937], ["Al", 2.431, 0.161, 23.937], ["Al", 7.326, 11.998, 23.937], ["Al", 4.895, 8.616, 23.937], ["Al", 2.463, 5.234, 23.937], ["Al", 7.262, 1.852, 23.937], ["Ru", 3.695, 9.461, 26.069], ["Ru", 1.263, 6.079, 26.069], ["Ru", 6.063, 2.697, 26.069], ["Ru", 6.127, 12.843, 26.069], ["Ru", 8.526, 11.152, 26.069], ["Ru", 6.095, 7.77, 26.069], ["Ru", 3.663, 4.388, 26.069], ["Ru", 1.232, 1.006, 26.069], ["Al", 8.51, 8.616, 26.069], ["Al", 6.079, 5.234, 26.069], ["Al", 3.647, 1.852, 26.069], ["Al", 3.711, 11.998, 26.069], ["Al", 6.111, 10.307, 26.069], ["Al", 3.679, 6.925, 26.069], ["Al", 1.247, 3.543, 26.069], ["Al", 6.047, 0.161, 26.069], ["Ru", 8.843, 12.317, 14.903], ["Ru", 4.029, 13.166, 14.958], ["Ru", 4.26, 0.564, 14.996], ["Ru", 6.756, 1.493, 15.008], ["Ru", 2.015, 2.456, 15.046], ["Ru", 4.515, 3.142, 14.992], ["Ru", 7.212, 4.113, 15.224], ["Ru", 2.545, 5.009, 15.155], ["Ru", 5.052, 6.043, 15.421], ["Ru", 7.582, 7.076, 15.238], ["Ru", 2.914, 7.969, 15.29], ["Ru", 5.66, 8.863, 14.975], ["Ru", 8.102, 9.663, 14.941], ["Ru", 3.616, 10.571, 14.914], ["Ru", 6.099, 11.375, 14.916], ["Ru", 0.046, 0.036, 12.842], ["Ru", 2.606, 0.907, 12.836], ["Ru", 5.189, 1.8, 12.875], ["Ru", 0.504, 2.694, 12.936], ["Ru", 3.073, 3.61, 12.874], ["Ru", 5.618, 4.482, 12.841], ["Ru", 0.988, 5.343, 12.861], ["Ru", 3.575, 6.257, 12.88], ["Ru", 6.056, 7.278, 12.855], ["Ru", 8.71, 8.185, 12.853], ["Ru", 4.086, 9.045, 12.828], ["Ru", 6.648, 9.943, 12.746], ["Ru", 9.217, 10.809, 12.819], ["Ru", 4.603, 11.772, 12.791], ["Ru", 7.157, 12.637, 12.825], ["Ru", 8.711, 12.339, 10.731], ["Ru", 4.048, 13.242, 10.706], ["Ru", 4.138, 0.615, 10.725], ["Ru", 6.708, 1.51, 10.702], ["Ru", 2.047, 2.41, 10.746], ["Ru", 4.615, 3.289, 10.699], ["Ru", 7.201, 4.189, 10.719], ["Ru", 2.55, 5.104, 10.703], ["Ru", 5.117, 6.015, 10.711], ["Ru", 7.695, 6.906, 10.716], ["Ru", 3.049, 7.812, 10.727], ["Ru", 5.617, 8.716, 10.697], ["Ru", 8.204, 9.621, 10.676], ["Ru", 3.546, 10.525, 10.729], ["Ru", 6.132, 11.434, 10.684], ["Ru", 6.08, 2.732, 17.418], ["Ru", 6.026, 12.874, 17.453], ["Ru", 3.7, 9.434, 17.542], ["Ru", 1.33, 6.065, 17.416], ["Ru", 3.741, 4.404, 17.439], ["Ru", 1.169, 1.032, 17.408], ["Ru", 8.449, 11.158, 17.443], ["Ru", 6.115, 7.753, 17.507], ["Al", 3.667, 1.908, 17.613], ["Al", 3.648, 11.994, 17.511], ["Al", 8.493, 8.559, 17.601], ["Al", 6.214, 5.306, 17.791], ["Al", 1.297, 3.562, 17.523], ["Al", 6.024, 0.2, 17.499], ["Al", 6.076, 10.293, 17.567], ["Al", 3.637, 6.856, 17.778], ["Ru", 4.839, 1.003, 19.625], ["Ru", 4.885, 11.166, 19.621], ["Ru", 2.475, 7.78, 19.71], ["Ru", 7.328, 4.367, 19.699], ["Ru", 2.453, 2.713, 19.635], ["Ru", 2.475, 12.844, 19.598], ["Ru", 7.309, 9.463, 19.644], ["Ru", 4.902, 6.074, 19.733], ["Al", 2.392, 0.182, 19.704], ["Al", 2.482, 10.315, 19.724], ["Al", 7.327, 6.916, 19.741], ["Al", 4.887, 3.531, 19.712], ["Al", 7.258, 1.848, 19.692], ["Al", 7.288, 12.002, 19.709], ["Al", 4.912, 8.615, 19.761], ["Al", 2.481, 5.233, 19.713], ["Ru", 6.117, 12.848, 21.813], ["Ru", 3.69, 9.468, 21.828], ["Ru", 1.274, 6.074, 21.833], ["Ru", 6.064, 2.688, 21.815], ["Ru", 1.222, 1.004, 21.809], ["Ru", 8.517, 11.159, 21.817], ["Ru", 6.101, 7.77, 21.837], ["Ru", 3.671, 4.383, 21.822], ["Al", 3.7, 12.003, 21.788], ["Al", 8.501, 8.625, 21.823], ["Al", 6.097, 5.221, 21.833], ["Al", 3.644, 1.849, 21.794], ["Al", 6.04, 0.158, 21.792], ["Al", 6.102, 10.314, 21.795], ["Al", 3.68, 6.928, 21.837], ["Al", 1.261, 3.532, 21.827], ["C", 5.415, 4.225, 16.262], ["C", 2.314, 9.966, 16.247], ["C", 2.614, 0.82, 16.088], ["C", 4.609, 7.866, 16.259], ["C", 2.029, 6.643, 14.133], ["C", 7.348, 12.38, 16.115], ["C", 6.588, 5.734, 14.131]]}, "run_times": ["r²SCAN relaxation of a bulk crystal, in our DFT code (2 atoms): 7 s on 8 vCPUs (AMD EPYC).", "r²SCAN relaxation of a bulk crystal, in our DFT code (2 atoms): 8 s on 16 vCPUs (AMD EPYC).", "r²SCAN relaxation of the bulk crystals on their common plane lattice, in our DFT code (2 atoms): 35 s on 16 vCPUs (AMD EPYC).", "search for the stack's forms with the learned potentials PET-MAD-XS and PET-MAD, 4 runs (162 atoms): 2,601 to 4,905 s each on 16 vCPUs (AMD EPYC).", "r²SCAN relaxation of the stack, in our DFT code, 13 runs (160 to 162 atoms): 22 to 35 s each on one H100.", "r²SCAN single point of a strained bulk crystal, in our DFT code, 2 runs (2 atoms): 35 to 67 s each on 16 vCPUs (AMD EPYC, Intel Xeon 6975P-C).", "r²SCAN single point, in our DFT code, 3 runs (162 atoms): 98 to 115 s each on one H100.", "search for the weakest cut with the learned potentials PET-MAD-XS and PET-MAD, 2 runs (162 atoms): 434 to 629 s each on 16 vCPUs (AMD EPYC, Intel Xeon).", "r²SCAN relaxation of one of the parted halves, in our DFT code, 12 runs (77 to 85 atoms): 64 to 641 s each on 16 vCPUs (AMD EPYC, Intel Xeon).", "r²SCAN single point, in our DFT code, 2 runs (78 to 84 atoms): 723 to 953 s each on 16 vCPUs (AMD EPYC).", "PBEsol relaxation of a bulk crystal, in our DFT code (2 atoms): 10 s on 8 vCPUs (AMD EPYC).", "PBEsol relaxation of a bulk crystal, in our DFT code (2 atoms): 9 s on 16 vCPUs (AMD EPYC).", "PBEsol single point, in our DFT code (78 atoms): 1,389 s on 16 vCPUs (Intel Xeon).", "RPBE relaxation of a bulk crystal, in our DFT code (2 atoms): 7 s on 8 vCPUs (AMD EPYC).", "RPBE relaxation of a bulk crystal, in our DFT code (2 atoms): 11 s on 16 vCPUs (AMD EPYC).", "RPBE single point, in our DFT code (78 atoms): 463 s on 16 vCPUs (AMD EPYC).", "PBEsol single point, in our DFT code, 2 runs (84 to 162 atoms): 13 to 24 s each on one H100.", "RPBE single point, in our DFT code, 2 runs (84 to 162 atoms): 14 to 33 s each on one H100.", "r²SCAN transmission in our DFT code, 3 runs (317 atoms): 198 to 258 s each on one H100.", "PBEsol transmission in our DFT code (317 atoms): 171 s on one H100.", "LAK transmission in our DFT code (317 atoms): 278 s on one H100."]}